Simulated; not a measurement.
{"formula": "C13H15NO4S", "space_group": "P2_1", "property": "orbital make-up of the electronic states", "method": {"name": "r²SCAN+rVV10, with Löwdin's projections of the states", "program": "our DFT code", "known_error": "In our tests on 61 crystals, our DFT code and VASP agreed within 0.05 eV on a centre and 1 point on a share nine times in ten, but another choice of orbitals often changes a share by 10 to 60% of itself, and typically moves a centre by 0.1 eV, or by 0.3 for an early metal's d and 0.7 for a metal's p."}, "notes": ["Our DFT code projects the states on free atoms' orbitals, made orthogonal by Löwdin's method, and our own script averages over energy, so counts and shares are approximate.", "A shell's centre is the mean energy of the middle 80% of its filled states, over all its element's atoms, and its marks are the means around their 10% and 90% points. Its count includes its share of the bonds, so a formally empty shell has one too.", "Energies are from the valence-band top, and states are counted down to −12 eV. A shell may have gaps between its marks, so its centre is a mean and needn't be a level. Weight in a distant band can pull a mark far out, and the centre too.", "The shares of the highest filled and the lowest empty state are means over any states that are degenerate with them. Those within 0.3 eV can differ, since a flatter band nearby can outweigh that state.", "The rest of the states lies in shells that aren't named, such as most elements' outer s, or in no orbital, as between the atoms.", "The remaining notes are on the crystal's structure and ground state.", "In a crystal of molecules, the gap in r²SCAN+rVV10 was typically 35 to 45% narrower than by G₀W₀ in our tests."], "caution": "Some of these results are doubtful; see the notes after them.", "values": {"filled_shells": {"C 2p": {"electrons_per_atom": 2.6, "centre_eV": -5.12, "lower_mark_eV": -9.1, "upper_mark_eV": -1.5}, "H 1s": {"electrons_per_atom": 0.7, "centre_eV": -5.42, "lower_mark_eV": -9.7, "upper_mark_eV": -2.7}, "O 2p": {"electrons_per_atom": 4.3, "centre_eV": -4.5, "lower_mark_eV": -8.5, "upper_mark_eV": -1.4}, "N 2p": {"electrons_per_atom": 3.7, "centre_eV": -6.22, "lower_mark_eV": -10.8, "upper_mark_eV": -1.0}, "S 3p": {"electrons_per_atom": 4.4, "centre_eV": -1.34, "lower_mark_eV": -4.9, "upper_mark_eV": -0.4}}, "shares_within_0.3_eV_of_the_valence_band_top_percent": {"C 2p": 64, "O 2p": 26, "S 3p": 5, "H 1s": 3, "N 2p": 1, "the rest": 1}, "shares_within_0.3_eV_of_the_conduction_band_bottom_percent": {"C 2p": 70, "S 3p": 8, "O 2p": 6, "N 2p": 6, "H 1s": 2, "the rest": 8}, "shares_of_the_highest_filled_state_percent": {"C 2p": 67, "O 2p": 24, "S 3p": 4, "H 1s": 3, "N 2p": 1, "the rest": 1}, "shares_of_the_lowest_empty_state_percent": {"C 2p": 70, "S 3p": 8, "O 2p": 6, "N 2p": 5, "H 1s": 2, "the rest": 8}}, "structure": {"cell": {"a": 10.844, "b": 5.072, "c": 11.662, "beta": 99.99}, "sites": [["C", "2a", 0.0359, 0, 0.2805], ["C", "2a", 0.0526, 0.881, 0.3902], ["C", "2a", 0.0752, 0.4397, 0.8119], ["C", "2a", 0.1198, 0.1903, 0.2563], ["C", "2a", 0.1318, 0.1618, 0.8091], ["C", "2a", 0.1533, 0.9557, 0.474], ["C", "2a", 0.1581, 0.0357, 0.9294], ["C", "2a", 0.2206, 0.2659, 0.3416], ["C", "2a", 0.2375, 0.1487, 0.4515], ["C", "2a", 0.2701, 0.4679, 0.7569], ["C", "2a", 0.318, 0.9064, 0.0873], ["C", "2a", 0.3966, 0.5447, 0.3952], ["C", "2a", 0.4014, 0.6802, 0.0666], ["H", "2a", 0.0118, 0.2325, 0.589], ["H", "2a", 0.0555, 0.4919, 0.8973], ["H", "2a", 0.0666, 0.0305, 0.7549], ["H", "2a", 0.1076, 0.2829, 0.1712], ["H", "2a", 0.1678, 0.8611, 0.5588], ["H", "2a", 0.2351, 0.8418, 0.1205], ["H", "2a", 0.3032, 0.0659, 0.7462], ["H", "2a", 0.3146, 0.2053, 0.5191], ["H", "2a", 0.3494, 0.5335, 0.009], ["H", "2a", 0.368, 0.0541, 0.1454], ["H", "2a", 0.3607, 0.6257, 0.4697], ["H", "2a", 0.4377, 0.5839, 0.1493], ["H", "2a", 0.4436, 0.6985, 0.3538], ["H", "2a", 0.4629, 0.3857, 0.4248], ["H", "2a", 0.4806, 0.7481, 0.0283], ["O", "2a", 0.0743, 0.9427, 0.9728], ["O", "2a", 0.1801, 0.6111, 0.7922], ["O", "2a", 0.2782, 0.0436, 0.9767], ["O", "2a", 0.2968, 0.4524, 0.3088], ["N", "2a", 0.2421, 0.2121, 0.7583], ["S", "2a", 0.3936, 0.6141, 0.718]], "relaxed_in": "r²SCAN+rVV10", "starting_structure": "a measured one from the Crystallography Open Database"}, "ground_state": {"method": "r²SCAN+rVV10", "program": "our DFT code", "energy_above_hull_meV_per_atom": 208, "magnetic_order": "none"}, "notes_on_the_results": {"notes": ["What a shell has below the lowest energy that is counted, as in the 2s bands of N, O and F, is left out, so its count can be short. That limit may run through a band here, so the marks and centres of N 2p may depend on it."]}, "run_times": {"this_property": ["Our DFT code, r²SCAN+rVV10 single point with density of states (68 atoms, 45 k-points, 330-point k-mesh for the density of states): 5.5 min on 16 vCPUs (Intel Xeon)."]}}